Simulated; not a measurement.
{"formula": "Ti3Ir2Cu", "space_group": "Cmmm", "property": "electric field gradients and quadrupole couplings", "method": {"name": "r²SCAN", "program": "dft", "known_error": "These runs use's own PAW data, which differ from the ground state's."}, "notes": ["The gradients are for atoms at rest. Vzz is the tensor's principal value of largest size. A coupling is the size of eQVzz/h, for the isotope's tabulated quadrupole moment Q (Stone, IAEA, INDC(NDS)-0833, 2021). A site's number counts its element's sites in the structure's order.", "Spin–orbit coupling is left out, which can move the gradients at and beside Ir. In our tests it moved some heavy elements' by next to nothing, and Bi's in Bi₂Se₃ by over half."], "caution": "Some of these results are doubtful; see the notes after them.", "values": {"sites": {"Ti1": {"Vzz_1e21_V_per_m2": -2.84, "asymmetry": 0.56, "isotope": "49Ti", "quadrupole_coupling_size_MHz": 17.0, "highest_NQR_line_MHz": 3.51}, "Ti2": {"Vzz_1e21_V_per_m2": 1.56, "asymmetry": 0.69, "isotope": "49Ti", "quadrupole_coupling_size_MHz": 9.34, "highest_NQR_line_MHz": 1.9}, "Ir": {"Vzz_1e21_V_per_m2": -1.36, "asymmetry": 0.61, "Vzz_axis": "along b", "isotope": "191Ir", "quadrupole_coupling_size_MHz": 26.8, "highest_NQR_line_MHz": 14.2}, "Cu": {"Vzz_1e21_V_per_m2": -3.88, "asymmetry": 0.19, "isotope": "63Cu", "quadrupole_coupling_size_MHz": 20.7, "highest_NQR_line_MHz": 10.4}}}, "structure": {"cell": {"a": 4.435, "b": 13.303, "c": 2.973}, "sites": [["Ti", "2a", 0, 0, 0], ["Ti", "4i", 0, 0.3376, 0], ["Ir", "4j", 0, 0.1691, 0.5], ["Cu", "2c", 0.5, 0, 0.5]], "relaxed_in": "r²SCAN", "starting_structure": "a calculated one from the Alexandria database"}, "ground_state": {"method": "r²SCAN", "program": "dft", "energy_above_hull_meV_per_atom": 12, "magnetic_order": "none"}, "notes_on_the_results": {"notes": ["By Löwdin's projections in the DFT code, Ir's d orbitals hold 7.97 electrons, and dxy + dx²−y² − (dxz + dyz)/2 − dz² is −0.02, with z along the axis of Vzz. These counts move charge from anions to cations, so they compare only between sites with like neighbours, and to about 0.03 electron. A positive imbalance makes Vzz more positive, but uneven p orbitals, which aren't counted, often outweigh it.", "The gradient at Ir is less sure than the known error says.", "At Ti1, Ti2 and Cu, a coarser mesh of k-points may change the gradient by up to a quarter, or by 0.04 × 10²¹ V/m² where it is small.", "The remaining notes are on the crystal's structure and ground state.", "The crystal's relaxation moved far from the starting structure."]}, "run_times": {"this_property": ["r²SCAN single point with electric field gradients (6 atoms, 4,500 k-points): 57 s on 4 vCPUs (Intel Xeon).", "r²SCAN single point with electric field gradients on a coarser k-mesh as a check (6 atoms, 2,112 k-points): 32 s on 4 vCPUs (Intel Xeon).", "r²SCAN single point (6 atoms, 972 k-points): 25 s on 4 vCPUs (AMD EPYC).", "Together these used 7.6 vCPU-minutes."]}}